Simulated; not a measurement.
{"subject": "InGaZnO₄ with Ti on 11.1% of the In sites (1.4×10²¹ cm⁻³)", "series": ["Dopants on 11.1% of the In sites of InGaZnO₄ (1.4×10²¹ cm⁻³)", "Ti on In in InGaZnO₄"], "host": {"name": "InGaZnO₄", "space_group": "R3m", "conventional_vectors_ang": {"a": [-1.655, 2.867, 0.0], "b": [3.311, 0.0, 0.0], "c": [0.0, 0.0, -25.765]}, "about": "Its lattice was relaxed beforehand in our DFT code, with r²SCAN. It's a crystal with its Ga and Zn in separate layers. Real IGZO has those mixed, and in transistors is mostly amorphous.", "conduction_edge_at": "Γ", "valence_edge_at": "0.33 of the way from Γ to Z"}, "cell": {"about": "One neutral dopant in a periodic cell with the undoped lattice, so the dopants form an ordered array, all of them substitutional, with no pairs, clusters or compensating defects. It doesn't show whether so much can be dissolved, or how much of it would be active in a real sample. In particular, one neutral dopant can't form a negative DX centre by taking another's electron.", "formula": "Zn9In8Ga9O36Ti", "nearest_dopants_apart_ang": 9.9, "vectors_ang": [[-4.966, 8.601, 0.0], [9.932, 0.0, 0.0], [4.966, -0.956, -8.588]]}, "structure": {"method": "r²SCAN in VASP 6.6.1 (our patched build), on a k-mesh of 3×3×3, through Γ, with our own optimiser. PBEsol first relaxed 6 starts with no symmetry in a cell of 63 atoms: the dopant on its site, with its neighbours moved out or in, with a bond broken in either of two ways, and shaken. r²SCAN then relaxed the lowest few there, each with the symmetry that it nearly had, and the best once more with no symmetry and a bond stretched. A form with less symmetry is taken only if it's lower by about 0.03 eV. In r²SCAN, a dopant whose valence differs from the replaced atom's began with a moment, and unless one is given lost it, or was lower without it. A hybrid's own relaxation, which wasn't run, might trap a carrier that this leaves free.", "site": "In site, beside 6 O", "point_group": "m", "dopant's_move_ang": 0.02, "bonds_ang": ["O 2.046", "O 2.046", "O 2.054", "O 2.079", "O 2.079", "O 2.089"], "moment_bohr_magnetons": 0.65, "the_replaced_atom's_bonds_ang": ["O 2.185", "O 2.185", "O 2.185", "O 2.191", "O 2.191", "O 2.191"], "atoms_near_the_dopant_ang": ["Ti 0.000 0.000 0.000", "O 1.544 0.897 1.000", "O -1.544 0.897 1.000", "O 0.000 -1.786 1.013", "O 1.544 -0.895 -1.067", "O -1.544 -0.895 -1.067", "O 0.000 1.791 -1.074", "O 0.000 -0.002 -3.156", "In 1.648 -2.852 -0.027", "In -1.648 -2.852 -0.027", "In 3.297 0.001 -0.029", "In -3.297 0.001 -0.029", "In -1.646 2.859 -0.033", "In 1.646 2.859 -0.033", "Zn 1.639 0.948 2.978", "Zn -1.639 0.948 2.978", "Zn 0.000 -1.892 2.997", "Ga 1.647 -0.945 -3.042", "Ga -1.647 -0.945 -3.042", "Ga 0.000 1.900 -3.042", "O 0.000 0.011 3.596", "O 3.296 -1.903 1.026", "O -3.297 -1.903 1.026", "O 0.000 3.807 1.031", "O 0.000 -3.815 -1.075", "O 3.307 1.913 -1.072", "O -3.307 1.913 -1.072"], "notes": ["This cell's shape keeps only a mirror of the crystal's symmetry."]}, "lattice_strain": {"method": "r²SCAN in VASP 6.6.1 (our patched build): the doped cell's stress, less the undoped cell's and corrected for the plane waves' cutoff and the forces left on its atoms, over the host's stiffness. This is the strain that would free the cell, to first order, averaged over the dopant's orientations. It includes the free carriers' own effect. The bands below are at the undoped lattice, and the gap's further change is the undoped host's under this strain, in r²SCAN.", "known_error": "Against measured lattices, for 17 dopants in Si, Ge, diamond, GaAs, GaSb and two oxides, the median error in the strain over the dopants' density was 0.25 Å³, or 9%, with every sign right, which passed our check. In those oxides, Nb's in SrTiO₃ was 1% too large, and Sn's in In₂O₃ 37% too small. It has no layered host. ", "mean_linear_strain_percent": -0.165, "by_axis_percent": {"across c": -0.228, "along c": -0.039}, "linear_strain_over_the_dopants'_density_ang3": -1.21, "gap's_further_change_eV": 0.016}, "bands": {"method": "Each method is a self-consistent run in VASP 6.6.1 (our patched build) on the structure above, with a Gaussian smearing of 0.08 eV and no spin–orbit coupling. Our own script unfolds its orbitals by projecting them on the host's Bloch states. A doped cell's band edge is where most of the weight of the host's edge state has gone, so the dopant's own states may lie in the gap beyond it. Where the dopant splits degenerate states, an edge or valley is the mean of those that fold onto one k-point of the cell. Changes are from the same cell with no dopant, and an edge's own shift is against the mean potential at the cores of the host's atoms beyond the dopant's neighbours. A share on an atom is that of the weight within all the atoms' spheres. Carriers count as free where over half of their orbital (or 35%, if that gives a whole number of them) lies on the host's few states nearest the edge, or nearly all on its nearest dozen, and the edge itself holds some. Two filled orbitals that share one such state evenly count as one. The plane waves reach 430 eV, with the PAW files Ga_d_GW, In_d_GW, O_GW, Ti_sv and Zn_GW. The undoped host's Fermi surface for that many carriers comes from fine k-meshes of its primitive cell, in the same method, at 0 K, and gives the rigid bands' values. The unfolded band's shift and slope at one pair of k-points then give the values with the dopant, and those with the same carriers in a uniform background in its place. Those points lie away from the array's Bragg planes, on HSE06's surface for the nearest of 0.5, 1, 2 or 3 carriers in the cell. An ordered array also slows an orbital just by mixing in the host's states that it folds nearby, as a random alloy wouldn't. So the slope is divided by that which the same mixture of up to 14 of the nearest would have in the rigid bands. The Fermi level and the edges keep the array's repulsion between those states, except among nearly level ones, whose mean is taken. The optical mass is ne²/ε₀ωp², with ωp unscreened, so a measured plasma edge lies lower by about √ε∞. It has no enhancement by phonons. None of these functionals has the carriers' dynamical screening, which narrows a real doped crystal's gap, and only the hybrid has part of their exchange. The absorption edge is the lowest vertical transition that the carriers don't block, whether or not it's allowed, with no excitons or band tails. The band that holds no carriers is taken to shift as its edge does. The array folds host states near the conduction edge onto each other, and the dopant's self-consistent potential mixes them. The scattering potential is the root-mean-square matrix element between those that first become nearly level, about 1.51 eV from the edge and 0.73 Å⁻¹ apart, times the cell's volume. Where a second band is nearly level at the same wavevector, the mean includes the element with it too, which may be zero by symmetry. In the Born approximation the rate of scattering between them goes as its square. It isn't a mobility, and says nothing of scattering between other states. It's left out where the dopant mixes them strongly with further levels. Levels are from the doped cell's valence edge, and their ranges are over the k-points that were run. The dopant's own are the states with over a quarter of their weight on it, within the energies that were looked at. For these levels, an edge that isn't well defined is taken as the undoped cell's, aligned by the potential at the cores, or, in a cell with no free carriers or partly filled band, as its lowest empty level, if that is higher.", "known_error": "The masses missed our check against measured plasma energies: for 10 pairs of host and dopant, HSE06's median error was 32%, and the meta-GGAs' 19 to 34%. In HSE06, Mo in In₂O₃ got no mass, and counts as a miss. P in Ge was within 1%, Sn in In₂O₃ about 10% too light, C in GaAs 45% too heavy, and Nb in SrTiO₃ 65% too light. Two labs' masses for Al in ZnO themselves differ by a factor of 1.8. The rise of the absorption edge, or of the Fermi level over the valence edge, missed our check: for 10 donors in oxides and GaN, HSE06's was always above the measured one, by a median of 0.24 eV, or 82%, and the meta-GGAs' by 0.23 to 0.29 eV. It had the right order in 39 of the 41 pairs of one lab's samples that differ by over 0.05 eV. The gap's narrowing by carriers missed our check: for Si in β-Ga₂O₃ and Zn in GaAs, HSE06 gave only about 12% of that inferred from measurements, and the meta-GGAs about 5%. Which of a dopant's carriers are bound, and its own levels, weren't checked against measurements, and one dopant in a cell can't be a mixture of charge states. Mo on 6.25% of In₂O₃'s In sites has no free electrons here in HSE06, though measured Mo-doped films have 2 to 5×10²⁰ cm⁻³. In our tests on F in ZnO and Al in Si, a cutoff of 620 eV with finer grids moved the meta-GGAs' change of gap, Fermi level and mass by at most 1%. For Al in 54 atoms of Si, a finer k-mesh moved HSE06's by 3%, 1% and under 1%. The array's shape matters. For 147 dopants in two shapes of cell, scaled to one concentration, r²SCAN's change of gap differed by a median of 0.012 eV (28% of it), and for one in ten by over 0.04 eV, or more than its own size. Between two shapes of cell, for 120 donors and acceptors in r²SCAN, the dopant's effect on the Fermi level differed by a median of 0.006 eV (2% of its depth), and for one in ten by over 0.04 eV (9%). Its effect on the mass differed by under 4% of the mass for nine in ten. ", "HSE06, a screened hybrid": {"k_mesh": "2×2×2, shifted off Γ", "spin": "It was started with a moment, and the array's moments are all parallel. An edge's level is the two spins' mean.", "outcome": "It gives no free carriers.", "moment_bohr_magnetons": {"cell": 1.0, "in_the_dopant's_sphere": 0.88, "in_its_neighbours'": -0.03}, "undoped_gap_eV": 2.995, "conduction_edge": {"note": "It isn't well defined, since the dopant spreads its weight over levels that lie well apart.", "split_in_the_majority_spin_between": [{"shift_eV": -0.131, "weight_percent": 22}, {"shift_eV": 0.188, "weight_percent": 76}]}, "valence_edge": {"shift_eV": 0.008, "weight_kept_percent": 97, "on_the_dopant_percent": 0.1, "minority_spin_over_majority_eV": 0.0}, "gap_between_the_cell's_filled_and_empty_bands_at_the_k_points_run_eV": 0.168, "conduction_band_at_the_level_that_one_electron_for_each_dopant_would_reach": {"slope_over_the_undoped_band's": 0.97, "with_only_the_seven_nearest_put_down_to_the_array": 0.97, "with_the_array's_own_slowing": 0.95, "weight_kept_percent": 96, "on_the_dopant_percent": 1.2, "mostly_in_its_shell": "d", "on_the_replaced_atom_when_undoped_percent": 2.9}, "impurity_bands_in_the_gap": [{"spin": "majority", "mean_eV": 2.93, "range_eV": [2.86, 2.95], "filled_percent": 100, "on_the_dopant_percent": 87, "on_its_neighbours_percent": 5, "can_hold_electrons": 1}], "dopant's_own_levels": [{"shell": "d", "lies": "in the gap", "spin": "majority", "mean_eV": 2.93, "range_eV": [2.92, 2.94], "filled_percent": 100, "on_the_dopant_percent": 87}, {"shell": "d", "lies": "in the conduction band", "spin": "majority", "mean_eV": 6.0, "range_eV": [5.8, 6.3], "filled_percent": 0, "on_the_dopant_percent": 58}, {"shell": "d", "lies": "in the conduction band", "spin": "minority", "mean_eV": 6.43, "range_eV": [6.23, 6.67], "filled_percent": 0, "on_the_dopant_percent": 52}], "energies_looked_at_eV": [-1.2, 6.6]}, "r²SCAN, a meta-GGA": {"k_mesh": "3×3×3, through Γ", "spin": "It was started with a moment, and the array's moments are all parallel. An edge's level is the two spins' mean.", "outcome": "The dopant mixes so strongly with the host's conduction band that its electrons are neither clearly free nor clearly bound, so they are given no number, Fermi level or mass.", "moment_bohr_magnetons": {"cell": 0.65, "in_the_dopant's_sphere": 0.57, "in_its_neighbours'": -0.04}, "undoped_gap_eV": 1.749, "gap_change_eV": 0.081, "conduction_edge": {"shift_eV": 0.09, "weight_kept_percent": 96, "on_the_dopant_percent": 1.4, "minority_spin_over_majority_eV": 0.014}, "valence_edge": {"shift_eV": 0.009, "weight_kept_percent": 99, "on_the_dopant_percent": 0.1, "minority_spin_over_majority_eV": 0.0}, "dopant's_own_levels": [{"shell": "d", "lies": "in the conduction band", "spin": "majority", "mean_eV": 2.61, "range_eV": [2.46, 2.74], "filled_percent": 68, "on_the_dopant_percent": 76}, {"shell": "d", "lies": "in the conduction band", "spin": "majority", "mean_eV": 3.33, "range_eV": [3.33, 3.34], "filled_percent": 0, "on_the_dopant_percent": 75}, {"shell": "d", "lies": "in the conduction band", "spin": "majority", "mean_eV": 3.39, "range_eV": [3.35, 3.41], "filled_percent": 0, "on_the_dopant_percent": 84}, {"shell": "d", "lies": "in the conduction band", "spin": "minority", "mean_eV": 3.74, "range_eV": [3.61, 3.85], "filled_percent": 0, "on_the_dopant_percent": 75}, {"shell": "d", "lies": "in the conduction band", "spin": "minority", "mean_eV": 4.45, "range_eV": [4.25, 4.64], "filled_percent": 0, "on_the_dopant_percent": 66}], "energies_looked_at_eV": [-1.1, 5.3]}, "TASK, a meta-GGA made for band gaps": {"k_mesh": "3×3×3, through Γ", "spin": "It was started with a moment, and the array's moments are all parallel. An edge's level is the two spins' mean.", "outcome": "States that aren't host-like lie at the Fermi level and pin it, so each dopant gives about 0.24 free electrons to the host's conduction band, or 3.3×10²⁰ cm⁻³. That is our estimate of what the band holds once it has one Fermi level with those states, whose own levels are held fixed. The run's coarse k-mesh counts 0.08. It's more sensitive still to the dopant's bonds, which are r²SCAN's in every method. ", "moment_bohr_magnetons": {"in_the_dopant's_sphere": 0.81, "in_its_neighbours'": -0.09}, "undoped_gap_eV": 2.671, "gap_change_eV": 0.093, "conduction_edge": {"shift_eV": 0.098, "weight_kept_percent": 94, "on_the_dopant_percent": 2.4, "minority_spin_over_majority_eV": 0.038}, "valence_edge": {"shift_eV": 0.005, "weight_kept_percent": 99, "on_the_dopant_percent": 0.0, "minority_spin_over_majority_eV": 0.0}, "free_electrons": {"with_the_dopant": {"fermi_level_above_the_conduction_edge_eV": 0.539, "fermi_level_above_the_valence_edge_eV": 3.302, "absorption_edge's_rise_eV": 0.634}, "undoped_with_rigid_bands": {"fermi_level_above_the_conduction_edge_eV": 0.564, "absorption_edge's_rise_eV": 0.567, "optical_mass_in_electron_masses": 0.347, "optical_mass_by_axis": {"across c": 0.345, "along c": 0.35}, "unscreened_plasma_energy_eV": 1.14, "states_at_the_fermi_level_per_eV_cm3": 9.9e+20}}, "conduction_band_at_the_level_that_one_electron_for_each_dopant_would_reach": {"slope_over_the_undoped_band's": 0.9, "with_only_the_seven_nearest_put_down_to_the_array": 0.89, "with_the_array's_own_slowing": 0.87, "weight_kept_percent": 87, "on_the_dopant_percent": 7.8, "mostly_in_its_shell": "d", "on_the_replaced_atom_when_undoped_percent": 2.8}, "dopant's_own_levels": [{"shell": "d", "lies": "in the conduction band", "spin": "majority", "mean_eV": 3.29, "range_eV": [3.2, 3.31], "filled_percent": 92, "on_the_dopant_percent": 85}, {"shell": "d", "lies": "in the conduction band", "spin": "majority", "mean_eV": 4.25, "range_eV": [4.2, 4.29], "filled_percent": 0, "on_the_dopant_percent": 85}, {"shell": "d", "lies": "in the conduction band", "spin": "minority", "mean_eV": 5.68, "range_eV": [4.82, 7.39], "filled_percent": 0, "on_the_dopant_percent": 60}, {"shell": "d", "lies": "in the conduction band", "spin": "majority", "mean_eV": 6.19, "range_eV": [5.76, 6.63], "filled_percent": 0, "on_the_dopant_percent": 45}], "energies_looked_at_eV": [-1.2, 6.3], "notes": ["The sampled k-points lie too far beyond this Fermi surface to give a mass with the dopant."]}, "LAK, a meta-GGA made for gaps and bonding": {"k_mesh": "3×3×3, through Γ", "spin": "It was started with a moment, and the array's moments are all parallel. An edge's level is the two spins' mean.", "outcome": "The dopant mixes so strongly with the host's conduction band that its electrons are neither clearly free nor clearly bound, so they are given no number, Fermi level or mass.", "moment_bohr_magnetons": {"cell": 0.75, "in_the_dopant's_sphere": 0.65, "in_its_neighbours'": -0.03}, "undoped_gap_eV": 1.981, "gap_change_eV": 0.087, "conduction_edge": {"shift_eV": 0.094, "weight_kept_percent": 96, "on_the_dopant_percent": 1.6, "minority_spin_over_majority_eV": 0.016}, "valence_edge": {"shift_eV": 0.007, "weight_kept_percent": 99, "on_the_dopant_percent": 0.1, "minority_spin_over_majority_eV": 0.0}, "scattering_potential_for_electrons_eV_ang3": 46.0, "dopant's_own_levels": [{"shell": "d", "lies": "in the conduction band", "spin": "majority", "mean_eV": 2.78, "range_eV": [2.65, 2.93], "filled_percent": 75, "on_the_dopant_percent": 78}, {"shell": "d", "lies": "in the conduction band", "spin": "majority", "mean_eV": 3.76, "range_eV": [3.7, 3.89], "filled_percent": 0, "on_the_dopant_percent": 82}, {"shell": "d", "lies": "in the conduction band", "spin": "minority", "mean_eV": 4.43, "range_eV": [4.05, 5.55], "filled_percent": 0, "on_the_dopant_percent": 70}], "energies_looked_at_eV": [-1.2, 5.6]}}, "run_times": ["PBEsol relaxation of a doped cell in VASP, 6 runs (63 atoms): 490 to 1,572 s each on 8 vCPUs (AMD EPYC, Intel Xeon).", "r²SCAN relaxation of a doped cell in VASP, 10 runs (63 atoms): 1,396 to 7,821 s each on 32 vCPUs (AMD EPYC, Intel Xeon).", "r²SCAN bands of the doped cell in VASP (63 atoms): 1,911 s on 32 vCPUs (AMD EPYC).", "r²SCAN bands of the undoped cell in VASP (63 atoms): 794 s on 32 vCPUs (AMD EPYC).", "TASK bands of the doped cell in VASP (63 atoms): 1,295 s on 32 vCPUs (AMD EPYC).", "TASK bands of the undoped cell in VASP (63 atoms): 1,059 s on 32 vCPUs (AMD EPYC).", "LAK bands of the doped cell in VASP (63 atoms): 1,384 s on 32 vCPUs (AMD EPYC).", "LAK bands of the undoped cell in VASP (63 atoms): 968 s on 32 vCPUs (AMD EPYC).", "HSE06 bands of the doped cell in VASP (63 atoms): 13,185 s on 32 vCPUs (AMD EPYC).", "HSE06 bands of the undoped cell in VASP (63 atoms): 5,249 s on 32 vCPUs (AMD EPYC).", "r²SCAN stress of the doped cell in VASP (63 atoms): 3,467 s on 32 vCPUs (AMD EPYC).", "r²SCAN stress of the undoped cell in VASP (63 atoms): 613 s on 32 vCPUs (AMD EPYC)."]}